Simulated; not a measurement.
{"formula": "LaCuTeS", "space_group": "P2_1/c", "property": "self-trapping of a carrier as a small polaron", "of": {"carrier": "electron"}, "method": {"name": "r²SCAN supercell at one k-point, searched from several distortions in PBEsol, with the carrier's self-interaction avoided by taking its energy from an orbital of the distorted, neutral cell and its forces from a run with a twentieth of it", "program": "VASP 6.6.1, with our DFT code for the permittivities", "known_error": "In 34 cases in oxides and halides, of which only three were free holes, it agreed with measurement on whether a carrier traps itself."}, "notes": ["The values leave out spin–orbit coupling.", "The remaining notes are on the crystal's structure and ground state.", "r²SCAN puts Cu's and Ag's filled d levels too high, so such a compound's gap is typically 0.6 to 1.1 eV too narrow, and can close.", "With spin–orbit coupling a gap in r²SCAN is usually too narrow, so it needn't be nearer the real one than the gap without."], "values": {"trapping_energy_eV": 0.0}, "structure": {"cell": {"a": 6.514, "b": 7.792, "c": 7.512, "beta": 94.69}, "sites": [["La", "4e", 0.1428, 0.0292, 0.2765], ["Cu", "4e", 0.4289, 0.6541, 0.4564], ["Te", "4e", 0.3805, 0.1088, 0.7228], ["S", "4e", 0.0948, 0.7277, 0.4999]], "relaxed_in": "r²SCAN", "starting_structure": "a measured one from the Crystallography Open Database"}, "ground_state": {"method": "r²SCAN", "program": "our DFT code", "energy_above_hull_meV_per_atom": 0, "magnetic_order": "none"}, "notes_on_the_results": {"notes": ["The supercell has 48 atoms, and its images lie 10.2 Å apart. In that cell, at one mean-value k-point, away from Γ, VASP relaxed three starting distortions with PBEsol, in which none bound the electron, and then the likeliest of them with r²SCAN. In r²SCAN, at that k-point, the undistorted cell's lowest empty orbital is 71% on La, 16% on Cu and 9% on Te, counting only what lies within spheres about the atoms, which would miss much of it if it is s-like.", "No self-trapped electron was found. From the likeliest starting structure it spread too far to count as localised in both functionals, even when the forces that it exerts on the atoms were artificially increased. So the trapping energy is given as 0. A large polaron, wider than the cell, isn't ruled out.", "A starting distortion around a single atom was calculated for La and Cu, and for no other element. Much of the conduction-band bottom lies on La, whose 4f levels r²SCAN puts too low, so the result is less certain than usual."]}, "run_times": {"this_property": ["Our DFT code, r²SCAN single point (16 atoms, 24 k-points): 17 s on 4 vCPUs (AMD EPYC).", "Our DFT code, r²SCAN DFPT Γ-point phonons, permittivity and Born charges with their ground state (16 atoms, 112 k-points, further k-points of its own for the field's response): 10 min on 16 vCPUs (AMD EPYC)."]}}